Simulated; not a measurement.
{"formula": "Sc6In5Sn", "space_group": "Immm", "property": "altermagnetism and spin splitting", "method": {"name": "r²SCAN", "program": "dft", "known_error": "Its classing of a given order agreed with a second analysis for all 137 antiferromagnets in our tests, so it is as sure as the calculated order and structure."}, "notes": ["The values leave out spin–orbit coupling.", "The remaining notes are on the crystal's structure and ground state.", "r²SCAN can give a metal moments that are too large, or that the real one lacks, and can choose the wrong order."], "caution": "The crystal's structure or ground state is in some doubt; see the notes after the results.", "values": {"is_altermagnet": false, "largest_spin_moment_within_a_sphere_μB": 0.45}, "structure": {"cell": {"a": 4.513, "b": 8.752, "c": 13.543}, "sites": [["Sc", "4g", 0, 0.2535, 0], ["Sc", "8l", 0, 0.248, 0.3338], ["In", "2b", 0, 0.5, 0.5], ["In", "4i", 0, 0, 0.1647], ["In", "4j", 0.5, 0, 0.3279], ["Sn", "2c", 0.5, 0.5, 0]], "relaxed_in": "r²SCAN", "starting_structure": "a calculated one from the Alexandria database"}, "ground_state": {"method": "r²SCAN", "program": "dft", "energy_above_hull_meV_per_atom": 18, "magnetic_order": "antiferromagnetic", "kind_of_order_is_decided_in_this_method": false}, "notes_on_the_results": {"notes": ["In the calculated order, spins are parallel out to 3.20 Å, and opposed in all of the Sc1–Sc1 pairs at 4.31 Å and in all of the Sc2–Sc2 pairs at 4.34 Å. An element's sites are numbered as they come in the structure. The real crystal's pattern can be another.", "It isn't an altermagnet, since a translation takes one spin's atoms to the other's, which makes the two spins' bands the same at every k-point. None of the orders that were searched is one.", "The remaining notes are on the crystal's structure and ground state.", "The magnetic order is undecided, since the lowest states are too close to rank with confidence."]}}